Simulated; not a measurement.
{"formula": "TaW8Mo3", "space_group": "C2/m", "property": "surface energy and work function", "of": {"face": "(2 0 -1)", "terminations": ["half a plane of W, with Mo at 0.39 Å and Ta at 0.79 Å beneath it as cut", "half a plane of W, with W at 0.39 Å, W at 0.80 Å, W at 1.18 Å, Mo at 1.56 Å and W at 1.94 Å beneath it as cut"]}, "method": {"name": "r²SCAN on a slab", "program": "dft", "known_error": "In our r²SCAN tests, work functions were 0.2 eV too low on average and up to 0.7 (37 faces of 16 crystals), and five elements' mean surface energies within 21% of measurement; compounds' are untested."}, "notes": ["The surface stress is rough: in our test on one face of a metal, it went from 0.8 to 1.9 N/m with the mesh and the thickness.", "The cut leaves half of one plane on each side, and a face that ends in a whole plane can have very different values.", "The cut breaks 29.3 W–Mo (2.74 to 3.18 Å), 19.5 W–W (2.72 to 3.22 Å), 12.2 Ta–W (2.76 to 3.16 Å) and 2.4 Mo–Mo (2.74 Å) bonds per nm², for the two new faces together.", "The slab's two sides differ, so its energy and stress are their means, and any pair of numbers is in the order of the terminations.", "The slab is bare and stoichiometric. A learned potential (PET-OMat) chose its cut and starting positions, from which r²SCAN relaxed it, with its middle held. A reconstruction may have been missed, and no other thickness was tried.", "The values leave out spin–orbit coupling."], "structure": {"cell": {"a": 9.526, "b": 4.487, "c": 9.526, "beta": 109.47}, "sites": [["Ta", "2a", 0, 0, 0], ["W", "4i", 0.0829, 0, 0.7476], ["W", "4i", 0.1667, 0, 0.5009], ["W", "4i", 0.2513, 0, 0.2525], ["W", "4i", 0.3313, 0, 0.0002], ["Mo", "2d", 0, 0.5, 0.5], ["Mo", "4i", 0.4163, 0, 0.7489]], "relaxed_in": "r²SCAN", "starting_structure": "a calculated one from the Alexandria database", "slab": {"atoms": 72, "thickness_A": 14.1, "surface_cell": {"a": 8.97, "b": 9.39, "gamma": 76.2}}}, "values": {"mean_surface_energy_J_per_m2": 3.95, "work_function_eV": [3.93, 4.15], "mean_tensile_surface_stress_averaged_over_directions_N_per_m": 3.3, "outer_atoms_move_out_from_slab_middle_A": [{"W": -0.25}, {"W": -0.25}]}, "ground_state": {"method": "r²SCAN", "program": "dft", "energy_above_hull_meV_per_atom": 21, "magnetic_order": "none"}, "notes_on_the_results": {"notes": ["Another cut of this face gives 3.93 J/m², as the mean of its two sides.", "Another cut of this face gives 3.95 J/m²."]}, "run_times": {"this_property": ["The learned potential PET-OMat, first guess at the structure, which DFT may not use (12 atoms): 13 s on 4 vCPUs (Intel Xeon).", "The learned potential PET-OMat, screening and relaxations of candidate slabs, 3 runs (at most 112 atoms): from 59 s (1 face) to 3.1 min (17 faces) on 16 vCPUs (AMD EPYC), summing to 5.5 min.", "r²SCAN relaxation in a fixed cell, 2 runs (24 atoms, 81 k-points, cell with vacuum, 6 steps): 43 to 80 s each on 16 vCPUs.", "r²SCAN relaxation in a fixed cell (36 atoms, 36 k-points, cell with vacuum, 7 steps): 7 s on one H100 GPU.", "r²SCAN single point, 5 runs: from 38 s (12 atoms, 1,352 k-points) to 93 s (36 atoms, 78 k-points, cell with vacuum) on 16 vCPUs, summing to 6.0 min.", "r²SCAN relaxation in a fixed cell, 4 runs (cell with vacuum): from 81 s (36 atoms, 36 k-points, 8 steps) to 12 min (72 atoms, 20 k-points, 12 steps) on 16 vCPUs, summing to 28 min.", "r²SCAN single point, 8 runs: from 46 s (24 atoms, 546 k-points) to 8.7 min (72 atoms, 42 k-points, cell with vacuum) on 16 vCPUs, summing to 23 min.", "Together these used 17 vCPU-hours and 7 s of an H100.", "These runs were for 7 cuts of its faces together."]}}